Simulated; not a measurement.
{"formula": "Sr2Pd2GaAl", "space_group": "Ibam", "property": "orbital make-up of the electronic states", "method": {"name": "r²SCAN, with Löwdin's projections of the states", "program": "our DFT code", "known_error": "In our tests on 61 crystals, our DFT code and VASP agreed within 0.05 eV on a centre and 1 point on a share nine times in ten, but another choice of orbitals often changes a share by 10 to 60% of itself, and typically moves a centre by 0.1 eV, or by 0.3 for an early metal's d and 0.7 for a metal's p."}, "notes": ["Our DFT code projects the states on free atoms' orbitals, made orthogonal by Löwdin's method, and our own script averages over energy, so counts and shares are approximate.", "A shell's centre is the mean energy of the middle 80% of its filled states, over all its element's atoms, and its marks are the means around their 10% and 90% points. Its count includes its share of the bonds, so a formally empty shell has one too.", "Energies are from the Fermi level, and states are counted down to −12 eV, or −17 for Ga 4s, Ga 4p and Al 3p. A shell may have gaps between its marks, so its centre is a mean and needn't be a level. Weight in a distant band can pull a mark far out, and the centre too.", "Densities of states are of both spins, and are converged to about 5%, except beside narrow peaks and in dips. Those at the Fermi level are averaged over about 0.1 eV, so beside a steep edge they take in its tail.", "The rest of the states lies in shells that aren't named, such as most elements' outer s, or in no orbital, as between the atoms. Most metals' empty p shells aren't projected on, so their neighbours' counts and shares take in part of that weight.", "The empty d shell of Sr is projected on for the shares, and not for the counts.", "The d shell of Sr is wide enough to take in part of the neighbours' states, so its weight at the Fermi level can be too high."], "values": {"filled_shells": {"Pd 4d": {"electrons_per_atom": 9.5, "centre_eV": -3.36, "lower_mark_eV": -4.4, "upper_mark_eV": -2.5}, "Ga 4s": {"electrons_per_atom": 1.4, "centre_eV": -6.16, "lower_mark_eV": -8.5, "upper_mark_eV": -1.2}, "Ga 4p": {"electrons_per_atom": 2.3, "centre_eV": -2.79, "lower_mark_eV": -6.1, "upper_mark_eV": -0.3}, "Al 3p": {"electrons_per_atom": 2.2, "centre_eV": -2.91, "lower_mark_eV": -6.2, "upper_mark_eV": -0.3}}, "states_at_the_fermi_level_per_eV_per_atom": 0.56, "mean_states_per_eV_per_atom_in_ranges_from_the_fermi_level": {"−1.5 to 0 eV": 0.43, "−0.3 to 0 eV": 0.53, "0 to 0.3 eV": 0.67, "0 to 1.5 eV": 0.54}, "shares_at_the_fermi_level_percent": {"Sr 4d": 32, "Ga 4p": 19, "Al 3p": 18, "Pd 4d": 13, "Ga 4s": 2, "the rest": 17}, "states_at_the_fermi_level_per_eV_per_atom_of_its_element": {"Sr 4d": 0.54, "Pd 4d": 0.21, "Ga 4s": 0.053, "Ga 4p": 0.64, "Al 3p": 0.59}}, "structure": {"cell": {"a": 6.252, "b": 14.788, "c": 6.268}, "sites": [["Sr", "8j", 0.2447, 0.1677, 0], ["Pd", "8j", 0.2439, 0.4122, 0], ["Ga", "4a", 0, 0, 0.25], ["Al", "4b", 0.5, 0, 0.25]], "relaxed_in": "r²SCAN", "starting_structure": "a calculated one from the Alexandria database"}, "ground_state": {"method": "r²SCAN", "program": "our DFT code", "energy_above_hull_meV_per_atom": 72, "magnetic_order": "none"}, "notes_on_the_results": {"notes": ["Within 1.5 eV of the Fermi level the density of states, per eV and atom and averaged over about 0.1 eV, is highest (0.87) at the upper end of that range. Within 1.5 eV of the Fermi level it is lowest (0.26) at −1.30 eV."]}, "run_times": {"this_property": ["Our DFT code, r²SCAN single point with density of states, 2 runs (12 atoms, 6×6×6 k-mesh, 12×12×12 k-mesh for the density of states): 41 to 44 s each on 16 vCPUs (AMD EPYC).", "Of these, the runs added for the analysis of the shells (methods run: r²SCAN) used 12 vCPU-minutes.", "Of these, the runs added for the analysis of the Fermi level (methods run: r²SCAN) used 11 vCPU-minutes.", "A calculation may also rest on runs that weren't added for it."]}}